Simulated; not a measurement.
{"formula": "SrBi5", "space_group": "Cmmm", "property": "optical response and colour of a metal", "method": {"name": "r²SCAN+rVV10", "program": "dft", "known_error": "In our tests on 21 metals, its reflectance near 633 nm missed the measured one by 4 percentage points in the median, but by 19 to 28 in copper, TiN and AuAl₂, and in an earlier test by 38 in VN."}, "notes": ["The spectrum is that of independent particles, without local fields or spin–orbit coupling. The free electrons' damping isn't calculated, but taken as 0.1 eV. The transitions between bands are smeared by 0.1 eV, and their lifetimes, which would smooth peaks and dips, are left out.", "A reflectance is a flat surface's at normal incidence, and the colour is that of its mirror reflection in daylight. They and ε are means over polarisations. The film is free-standing and has that mean ε, and the sunlight is AM1.5G. The sphere is far smaller than the wavelength, and a value for a range is a mean over photon energy.", "The lowest plasmon is taken as the first energy at which ε₁ rises through zero with an ε₂ under 2, or under 5 if that zero is sharp. The strongest peak of energy loss can lie far higher. Over 8 eV ε₁ often grazes zero, so the plasmon can be many eV wide, and another zero could have counted. Its energy hasn't been tested against measurement."], "values": {"unscreened_plasma_energy_of_free_electrons_eV": 5.15, "least_unscreened_plasma_energy_over_polarisations_eV": 4.88, "polarisation_of_plasmon_and_onset": "along a", "lowest_plasmon_eV": 14.08, "interband_onset_eV": null, "reflectance_percent": {"450 nm": 72, "550 nm": 73, "633 nm": 71, "650 nm": 71}, "permittivity_at_633_nm": {"ε1": -15, "ε2": 27}, "interband_ε2": {"0.5 eV": 116, "0.75 eV": 95, "1 eV": 61, "1.25 eV": 45, "1.5 eV": 36, "2 eV": 27, "3 eV": 11, "5 eV": 4.4}, "plasmonic_quality_−ε1/ε2_at_633_nm": 0.56, "colour_CIELAB": {"L*": 88, "a*": -1, "b*": 0, "C*": 1}, "sunlight_absorbed_by_an_opaque_piece_percent": 25, "daylight_through_a_10_nm_film_percent": 15, "width_of_hyperbolic_range_eV": 0.0, "absorption_of_a_small_sphere_in_water_um2_per_um3": {"400 to 700 nm": 11, "700 to 1350 nm": 2.8}, "mean_interband_ε2_from_800_to_2500_nm": 68}, "structure": {"cell": {"a": 5.173, "b": 16.567, "c": 4.452}, "sites": [["Sr", "2a", 0, 0, 0], ["Bi", "2c", 0.5, 0, 0.5], ["Bi", "4i", 0, 0.3485, 0], ["Bi", "4j", 0, 0.1858, 0.5]], "relaxed_in": "r²SCAN+rVV10", "starting_structure": "a calculated one from the Alexandria database"}, "ground_state": {"method": "r²SCAN+rVV10", "program": "dft", "energy_above_hull_meV_per_atom": 99, "magnetic_order": "none"}, "notes_on_the_results": {"notes": ["The free electrons' plasma energy is 5.15 eV (5.5 along a, 4.9 along b and 5.0 along c). The plasmon is given for light polarised along a, where the crystal conducts best. With the transitions between bands, the lowest plasmon lies at 14.08 eV, where that polarisation's ε₁ rises through zero and ε₂, with the free electrons' part, is 0.53.", "For light polarised along a, the ε₂ of the transitions between bands is already over 1 at 0.3 eV, the lowest energy that is looked at, so no onset is given. A clear window, in which it stays under 1 just above the plasmon, is looked for only where the plasmon lies under 5 eV.", "At 633 nm, depending on the polarisation, it reflects 73% along a, 67% along b and 74% along c, a contrast of 7 points.", "The absorption of a small sphere of it in water has no strong, clear peak between 0.5 and 5 eV, but rises to 123 μm² per μm³ by 5 eV. The sphere's plasmon needs ε₁ near −3.5 and a small ε₂."]}, "run_times": {"this_property": ["r²SCAN+rVV10 single point with independent-particle optics (6 atoms, 320 k-points, 160-point k-mesh for the optics, 101 bands, k·p interpolation between the k-points): 80 s on 4 vCPUs (AMD EPYC)."]}}